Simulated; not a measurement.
{"formula": "Rb2LiBaCl5", "space_group": "Cmc2_1", "property": "refractive index and optical absorption", "method": {"name": "r²SCAN+rVV10 by independent particles, moved to HSE06's gap, without excitons, local fields, phonons or spin–orbit coupling", "program": "dft", "known_error": "In our tests on 54 crystals with direct gaps over 1.2 eV, it missed the refractive index measured below the gap by 3% on average, while Abbe numbers were about a quarter too high, and absorption near the edge was often only half the measured."}, "notes": ["The onsets rest on HSE06's gap, which is too narrow in such halides, and leave out excitons, which lower a real edge and so take back part of that error. In our tests on five, that gap lay from 1.5 eV under the measured edge of absorption to 0.3 above it.", "The remaining notes are on the crystal's structure and ground state.", "The gap of a halide in r²SCAN+rVV10 is typically 25 to 35% too narrow, by our tests."], "caution": "The crystal's structure or ground state is in some doubt; see the notes after the results.", "values": {"refractive_index_at_long_wavelengths": 1.68, "electronic_permittivity": 2.82, "refractive_index_at_589_nm": 1.7, "birefringence_at_long_wavelengths": 0.008, "birefringence_at_589_nm": 0.009, "abbe_number": 48, "onset_of_direct_absorption_at_1_per_μm_eV": 6.51, "onset_above_band_gap_eV": 0.1, "onset_of_direct_absorption_at_10_per_μm_eV": 7.3, "direct_absorption_at_589_nm_per_μm": 0, "efficiency_of_an_ideal_solar_cell_0.5_μm_thick_by_direct_absorption_percent": 0.0}, "structure": {"cell": {"a": 4.688, "b": 17.802, "c": 11.86}, "sites": [["Rb", "4a", 0, 0.1771, 0], ["Rb", "4a", 0, 0.1695, 0.3053], ["Li", "4a", 0, 0.5058, 0.3794], ["Ba", "4a", 0, 0.0832, 0.6565], ["Cl", "4a", 0.5, -0.0419, 0.68], ["Cl", "4a", 0, 0.3669, 0.9875], ["Cl", "4a", 0, 0.362, 0.321], ["Cl", "4a", 0, 0.2548, 0.6545], ["Cl", "4a", 0.5, 0.5043, 0.9155]], "relaxed_in": "r²SCAN+rVV10", "starting_structure": "a calculated one from the Alexandria database"}, "ground_state": {"method": "r²SCAN+rVV10", "program": "dft", "energy_above_hull_meV_per_atom": 13, "magnetic_order": "none"}, "notes_on_the_results": {"notes": ["Every transition is moved up by 0.72 eV, which makes the least direct gap 6.41 eV, as in HSE06. That is also its band gap.", "The transition across r²SCAN+rVV10's least direct gap, at Γ, is allowed: its Kane energy 2|p|²/m is 2.05 eV, as a mean over polarisations (0.00 along a, 6.2 along b and 0.00 along c).", "Some polarisation reaches 1 per μm at 6.43 eV, and at 6.65 eV all of them do, a spread of 0.22 eV. By axis, it is first reached at 6.65 eV along a, 6.43 eV along b and 6.63 eV along c.", "Up to 13 eV, the mean ε₂, smoothed by 0.1 eV, has peaks of 4.7 at 8.9 eV and 3.4 at 11.6 eV.", "The remaining notes are on the crystal's structure and ground state.", "The crystal's relaxation moved far from the starting structure."]}, "run_times": {"this_property": ["HSE06 single point with band energies (18 atoms, 12 k-points, bands at 4 k-points): 46 s on 16 vCPUs (Intel Xeon).", "r²SCAN+rVV10 single point with independent-particle optics (18 atoms, 48 k-points, 24-point k-mesh for the optics, 172 bands, k·p interpolation between the k-points): 2.5 min on 4 vCPUs (Intel Xeon).", "r²SCAN+rVV10 single point with independent-particle optics (18 atoms, 48 k-points, 1 k-point for the optics, 65 empty bands): 93 s on 4 vCPUs (Intel Xeon).", "Together these used 28 vCPU-minutes."]}}